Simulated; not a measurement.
{"formula": "Sc5NiRu4", "space_group": "P4/mmm", "property": "relaxed structure and formation energy", "method": {"name": "r²SCAN", "program": "dft", "known_error": "On alloys and other crystals with few anions or none in our tests, it missed measured formation enthalpies by 0.05 eV per atom and volumes by 1.5% on average. Its competing phases and elements may have used one too. Put on one zero, their energies agreed within 0.13 meV per atom in nine of ten, but about one magnetic run in fifty ended in another state."}, "notes": ["A learned potential took the relaxation's first steps, and DFT finished it. No distortion of lower symmetry was looked for, except any that an order of spins or orbitals brings, so the crystal may be unstable against one.", "The hull is built from a list of measured and predicted phases of these elements, in the same method. Most of those were relaxed by a learned potential and then loosely by DFT, which in a few left the potential's cell as it was.", "In our tests the cohesive energies of 22 transition metals missed by 0.4 eV per atom on average, and a compound carries its elements' errors in proportion.", "The states at the Fermi level are averaged over about 0.1 eV.", "A label such as Sc1 counts that element's sites, in the structure's order.", "Our list of phases has no other structure of this formula, so none was compared."], "structure": {"cell": {"a": 3.197, "c": 15.791}, "sites": [["Sc", "1a", 0, 0, 0], ["Sc", "2g", 0, 0, 0.201], ["Sc", "2g", 0, 0, 0.4001], ["Ni", "1d", 0.5, 0.5, 0.5], ["Ru", "2h", 0.5, 0.5, 0.1015], ["Ru", "2h", 0.5, 0.5, 0.3058]], "relaxed_in": "r²SCAN", "before_relaxation": {"source": "a calculated one from the Open Quantum Materials Database", "space_group": "P4/mmm", "cell": {"a": 3.216, "c": 15.845}, "sites": [["Sc", "1a", 0, 0, 0], ["Sc", "2g", 0, 0, 0.2014], ["Sc", "2g", 0, 0, 0.4], ["Ni", "1d", 0.5, 0.5, 0.5], ["Ru", "2h", 0.5, 0.5, 0.1013], ["Ru", "2h", 0.5, 0.5, 0.3058]]}}, "values": {"formation_energy_eV_per_atom": -0.576, "energy_above_hull_meV_per_atom": 7, "cohesive_energy_eV_per_atom": 5.57, "band_gap_eV": 0.0, "states_at_fermi_level_per_eV_per_atom": 0.51, "unenhanced_sommerfeld_coefficient_mJ_per_K2_per_mol_of_atoms": 1.19, "density_g_per_cm3": 7.08, "volume_Å3_per_atom": 16.14, "magnetic_order": "none", "dimensions_of_bonding": 3, "is_polar": false, "nearest_neighbours_Å": {"Sc–Ru": 2.71, "Sc–Ni": 2.76}, "neighbours": {"Sc1": "8 Ru at 2.77 Å and 6 Sc (2 at 3.17 and 4 at 3.20 Å)", "Sc2": "8 Ru (4 at 2.75 and 4 at 2.80 Å) and 6 Sc (1 at 3.14, 1 at 3.17 and 4 at 3.20 Å)", "Sc3": "4 Ru at 2.71 Å, 4 Ni at 2.76 Å and 6 Sc (1 at 3.14, 1 at 3.15 and 4 at 3.20 Å)", "Ni": "8 Sc at 2.76 Å, 2 Ru at 3.07 Å and 4 Ni at 3.20 Å", "Ru1": "8 Sc (4 at 2.75 and 4 at 2.77 Å) and 6 Ru (5 at 3.20 and 1 at 3.23 Å)", "Ru2": "8 Sc (4 at 2.71 and 4 at 2.80 Å), 1 Ni at 3.07 Å and 5 Ru (4 at 3.20 and 1 at 3.23 Å)"}, "lowest_mixture_of_other_formulas": [{"formula": "Sc6NiRu5", "space_group": "Immm", "share_of_atoms": 0.6, "formation_energy_eV_per_atom": -0.58, "structure_is_from": "Alexandria"}, {"formula": "Sc4NiRu3", "space_group": "P4/mmm", "share_of_atoms": 0.4, "formation_energy_eV_per_atom": -0.587, "structure_is_from": "Alexandria"}], "energy_above_that_mixture_meV_per_atom": 7}, "notes_on_the_results": {"notes": ["The formation energy is relative to hcp Sc (ferromagnetic in r²SCAN, unlike the real metal; the moments lower it by about 40 meV per atom), ferromagnetic fcc Ni and hcp Ru.", "The relaxed crystal is itself among the listed phases, one from OQMD.", "No lower state came from starting with parallel spins."]}, "run_times": {"relaxation_and_ground_state": ["The learned potential PET-OMat, first guess at the structure, which DFT may not use (10 atoms): 13 s on 4 vCPUs (AMD EPYC).", "r²SCAN single point, 5 runs (10 atoms): from 15 s (288 k-points, light settings) to 30 s (288 k-points, spin-polarised, light settings) on 4 vCPUs (AMD EPYC), summing to 1.7 min.", "r²SCAN relaxation (10 atoms, 256 k-points, 4 steps): 11 s on 16 vCPUs (AMD EPYC).", "r²SCAN single point with band energies (10 atoms, 288 k-points, bands at 162 k-points): 11 s on 16 vCPUs (AMD EPYC).", "Together these used 13 vCPU-minutes."]}}